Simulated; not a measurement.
{"formula": "LaZn2GaGe", "space_group": "Imm2", "property": "relaxed structure and formation energy", "method": {"name": "r²SCAN", "program": "dft", "known_error": "On alloys and other crystals with few anions or none in our tests, it missed measured formation enthalpies by 0.05 eV per atom and volumes by 1.5% on average. Its competing phases and elements may have used any of our builds. Put on one zero, their energies agreed within 0.13 meV per atom in nine of ten, but about one magnetic run in fifty ended in another state."}, "notes": ["A learned potential took the relaxation's first steps, and DFT finished it. No distortion of lower symmetry was looked for, except any that an order of spins or orbitals brings, so the crystal may be unstable against one.", "The hull is built from a list of measured and predicted phases of these elements, in the same method. Most of those were relaxed by a learned potential and then loosely by DFT, which in a few left the potential's cell as it was.", "The states at the Fermi level are averaged over about 0.1 eV.", "A label such as Zn1 counts that element's sites, in the structure's order."], "values": {"formation_energy_eV_per_atom": -0.532, "energy_above_hull_meV_per_atom": 48, "cohesive_energy_eV_per_atom": 3.25, "band_gap_eV": 0.0, "states_at_fermi_level_per_eV_per_atom": 0.22, "unenhanced_sommerfeld_coefficient_mJ_per_K2_per_mol_of_atoms": 0.51, "density_g_per_cm3": 6.98, "volume_Å3_per_atom": 19.59, "magnetic_order": "none", "dimensions_of_bonding": 3, "is_polar": true, "nearest_neighbours_Å": {"Zn–Ge": 2.45, "Zn–Ga": 2.5, "Zn–Zn": 2.51, "La–Ge": 3.25}, "neighbours": {"La": "4 Ge at 3.25 Å, 8 Zn (4 at 3.34, 2 at 3.39 and 2 at 3.40 Å) and 4 Ga at 3.40 Å", "Zn1": "1 Ge at 2.45 Å, 2 Ga at 2.50 Å, 2 Zn at 2.51 Å and 4 La at 3.34 Å", "Zn2": "2 Zn at 2.51 Å, 2 Ge at 2.64 Å, 4 Ga at 3.06 Å and 4 La (2 at 3.39 and 2 at 3.40 Å) [distorted cuboctahedron]", "Ga": "6 Zn (2 at 2.50 and 4 at 3.06 Å), 2 Ge at 2.64 Å and 4 La at 3.40 Å [distorted cuboctahedron]", "Ge": "3 Zn (1 at 2.45 and 2 at 2.64 Å), 2 Ga at 2.64 Å and 4 La at 3.25 Å"}, "lowest_mixture_of_other_formulas": [{"formula": "LaZn2Ga2", "space_group": "I4/mmm", "share_of_atoms": 0.444, "formation_energy_eV_per_atom": -0.59, "structure_is_from": "Alexandria"}, {"formula": "La2Zn6Ge3", "space_group": "P-62m", "share_of_atoms": 0.326, "formation_energy_eV_per_atom": -0.513, "structure_is_from": "the Materials Project"}, {"formula": "La2Zn3Ge6", "space_group": "Cmcm", "share_of_atoms": 0.163, "formation_energy_eV_per_atom": -0.484, "structure_is_from": "the Materials Project"}, {"formula": "LaGaGe", "space_group": "P3m1", "share_of_atoms": 0.067, "formation_energy_eV_per_atom": -0.86, "structure_is_from": "Alexandria"}], "energy_above_that_mixture_meV_per_atom": 34}, "structure": {"cell": {"a": 4.318, "b": 4.334, "c": 10.469}, "sites": [["La", "2a", 0, 0, 0], ["Zn", "2a", 0, 0, 0.371], ["Zn", "2b", 0, 0.5, 0.2505], ["Ga", "2b", 0, 0.5, 0.7503], ["Ge", "2a", 0, 0, 0.6055]], "relaxed_in": "r²SCAN", "before_relaxation": {"source": "a calculated one from the Alexandria database", "space_group": "Imm2", "cell": {"a": 4.335, "b": 4.362, "c": 10.599}, "sites": [["La", "2a", 0, 0, 0], ["Zn", "2a", 0, 0, 0.3718], ["Zn", "2b", 0, 0.5, 0.2502], ["Ga", "2b", 0, 0.5, 0.7493], ["Ge", "2a", 0, 0, 0.6049]]}}, "notes_on_the_results": {"notes": ["The formation energy is relative to double hcp La, hcp Zn, α-Ga and diamond Ge.", "The crystal lies 48 meV per atom above another structure of this formula, one built by analogy with a form of LaCu₂GaGe, in space group P4/nmm. That structure has a formation energy of −0.580 eV per atom and 19.5 Å³ per atom, and is listed with 10 atoms in its primitive cell. On its own mesh of k-points, that structure's gap is zero in r²SCAN.", "No lower state came from starting with parallel or opposed spins.", "Its electrons could fill whole bands, but these overlap the next by at least 0.90 eV."]}, "run_times": {"relaxation_and_ground_state": ["The learned potential PET-MAD, first guess at the structure, which DFT may not use (5 atoms): 9 s on 4 vCPUs (AMD EPYC).", "r²SCAN single point, 9 runs: from 6 s (5 atoms, 432 k-points, light settings) to 17 s (10 atoms, 160 k-points, spin-polarised, light settings) on 4 vCPUs (AMD EPYC), summing to 1.8 min.", "r²SCAN single point, 3 runs (10 atoms, spin-polarised, light settings): from 9 s to 10 s (both of those: 256 k-points) on 16 vCPUs (AMD EPYC), summing to 29 s.", "r²SCAN relaxation (5 atoms, 432 k-points, 6 steps): 18 s on 4 vCPUs (AMD EPYC).", "r²SCAN single point with band energies (5 atoms, 480 k-points, bands at 348 k-points): 21 s on 4 vCPUs (AMD EPYC).", "Together these used 18 vCPU-minutes."]}}